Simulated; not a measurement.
{"property": "hyperfine couplings of a paramagnetic defect, as ESR and ENDOR would see them", "host": "β-Si₃N₄", "formula": "Si3N4", "defect": "Mn on a site of Si", "symbol": "Mn_Si", "charge": 1, "spin_S": "1", "method": "Every coupling is calculated by DFT, and not measured, in the plane-wave PAW program VASP 6.6.1 (a patched build), with the tensors as in Szász, Hornos, Marsman and Gali (Phys. Rev. B 88, 075202). Each is under its method's name: the screened hybrid HSE06; DD-PBE0, an unscreened hybrid with a share of 1/ε∞ = 0.248 of exact exchange (with ε∞ from r²SCAN in our DFT code); the meta-GGA r²SCAN; or the GGA PBEsol. With less exact exchange a trapped carrier tends to spread further. The cell has 168 sites, on r²SCAN's lattice from our DFT code, with the Γ point alone, a cutoff of 400 eV and the PAW files Mn_pv, N and Si_GW. The starting structure and the spin came from an earlier search over sites, shapes and spins, in r²SCAN and HSE06 in our DFT code. HSE06 relaxed it at that spin, aiming at forces under 0.05 eV/Å. Each method was then made self-consistent at that one structure and spin, from HSE06's orbitals. The contact term includes VASP's perturbative term for the core's polarisation at Mn and N, which VASP finds with a GGA's potential in every method. It leaves out the frozen core's polarisation at Si. No zero-field splitting is given, since this method can't give one for spins on heavier atoms or on separate anions. The calculation is scalar-relativistic, with no spin–orbit coupling, and so has no g shift and no orbital term. It has no vibrations either. Nuclear spins, moments and abundances are from EasySpin's table, after Stone (IAEA INDC(NDS)-0658 and 0650).", "lab_check": "For transition-metal guests' own nuclei, the method missed its check against 28 measured couplings: HSE06's median error in a coupling's size was 39%, with 8 within 30%. DD-PBE0's was 39%, r²SCAN's 51% and PBEsol's 48%. Even the 16 d³ and d⁵ ions of V to Fe, which have little orbital moment, were all too small in size in HSE06, by 30 to 57%. The 5 d⁷ and d⁸ ions of Co, Ni and Cu, whose orbital term is left out, were all too large, by 15 to 216%. For nuclei other than transition-metal guests' own, the method passed its check against 73 measured couplings of 45 centres: HSE06's median error in a coupling's size was 7%, with 65 within 30%. DD-PBE0's was 7%, r²SCAN's 10% and PBEsol's 19%. HSE06's median error in 16 measured quadrupole couplings' sizes was 8%, and 58 of 71 centres had the point group of their source's model. Signs weren't checked, and many of the measured values were read from abstracts or from others' tables. Another 8 measured centres have no finished calculation.", "known_error": "In tests in HSE06 on a few centres, the largest coupling of the atom with the most spin changed by up to 7% in a cell twice as large (5 centres, in SiC, AlN, Si₃N₄ and HfO₂), by up to 3% with a higher cutoff and finer grids (9 centres), and by under 1% when relaxed further (10). In the first two of those tests, weaker couplings changed by up to 11% and 6%. All of those were at the Γ point. For five more centres in smaller cells of InGaZnO₄, In₂O₃ and ZnO, three of them at a mean-value point, the higher cutoff and finer grids changed none by over 4%. In narrower gaps the spin reaches further, and the errors are larger: for Se⁺ in Si, in PBEsol, 512 sites on a mesh changed the nearest Si's coupling by about 20%, and a weaker one by over a factor of two. Each PAW file was tested on a few small radicals or free ions, against all-electron X2C in PySCF in the same functional, with the coupling's operator by our own code. Each isotope below has VASP's error in a for the worst test with s-like spin, and for the worst with pure p or d spin, whose a comes from polarisation alone, where there was such a test. Those errors are percentages of the all-electron HSE06 value, and a positive one lies on the side away from zero. With p or d spin, much of r²SCAN's and PBEsol's difference from HSE06 in a is this error in the core's treatment, so b and the atoms' spins compare the functionals more fairly. The field gradients weren't tested in that way. Quadrupole couplings of B, Zn, Ga, Ge and In may be somewhat off. Searching 47 defects again, with three times the random moves, found a state that was over 0.1 eV lower at 5 of their 154 stable charges (3%), all in oxides.", "definitions": "Couplings are for H = S·A·I, with the state's whole spin S, and include the sign of the isotope's magnetic moment. The isotropic part a is the contact term. The axial part b is half of the dipolar principal value of largest size, so an axial tensor has a + 2b along its axis and a − b across it. At g = 2, 28.0 MHz splits a line by 1 mT. Vzz is the electric field gradient's principal value of largest size, and η is |Vxx − Vyy|/|Vzz|. In the methods other than HSE06, b and Vzz are from the principal values whose axes lie nearest to HSE06's. An atom's spin is the net spin, in electrons, of all the space that is nearer to it than to any other atom, so a vacancy's is shared among its neighbours. The parts by angular momentum are those within its PAW sphere, which misses much of a diffuse orbital and can take in some of a neighbour's. Places are in Å from the defect's middle. They and the axes are in the Cartesian frame of the primitive cell below. A small v is a vacancy.", "notes": ["Spin lies in the d shell of Mn. Except in high-spin d⁵ and octahedral d³, the missing orbital term can change its couplings by up to a factor of three, or even their sign."], "structure_in_HSE06": {"in_words": "One Mn lies on a 4-fold site of Si, with 4 N at 1.74 to 1.78 Å.", "atoms_as_element_x_y_z_spin": ["Mn 0.00 0.00 0.00 2.03", "N -0.24 -1.72 0.00 -0.12", "N -1.62 0.72 0.00 0.00", "N 0.79 0.55 1.50 0.02", "N 0.79 0.55 -1.50 0.02"]}, "spin_on_all_atoms_by_element": {"HSE06": {"Mn": 2.03, "N": -0.09, "Si": 0.06}, "DD-PBE0": {"Mn": 2.02, "N": -0.08, "Si": 0.06}, "r²SCAN": {"Mn": 1.82, "N": 0.11, "Si": 0.07}, "PBEsol": {"Mn": 1.65, "N": 0.27, "Si": 0.08}}, "isotopes": {"⁵⁵Mn": {"I": "5/2", "γ/2π_MHz/T": 10.529, "Q_barn": 0.33, "natural_abundance_percent": 100.0, "tests_on_radicals": {"with pure d spin": {"all_electron_a_in_HSE06_MHz": -291, "VASP's_error_percent": {"HSE06": -9, "r²SCAN": 13, "PBEsol": 0}}}}, "²⁹Si": {"I": "1/2", "γ/2π_MHz/T": -8.465, "natural_abundance_percent": 4.6832, "tests_on_radicals": {"with s-like spin": {"all_electron_a_in_HSE06_MHz": -416, "VASP's_error_percent": {"HSE06": 1, "r²SCAN": -5, "PBEsol": 2}}, "with pure p spin": {"all_electron_a_in_HSE06_MHz": -145, "VASP's_error_percent": {"HSE06": 3, "r²SCAN": -15, "PBEsol": 8}}, "VASP's_error_in_b_in_HSE06_percent": -1}}, "¹⁴N": {"I": "1", "γ/2π_MHz/T": 3.078, "Q_barn": 0.02044, "natural_abundance_percent": 99.632, "tests_on_radicals": {"with s-like spin": {"all_electron_a_in_HSE06_MHz": 127, "VASP's_error_percent": {"HSE06": 2, "r²SCAN": 13, "PBEsol": 5}}, "with pure p spin": {"all_electron_a_in_HSE06_MHz": 26.2, "VASP's_error_percent": {"HSE06": 6, "r²SCAN": 67, "PBEsol": 22}}, "VASP's_error_in_b_in_HSE06_percent": 3}}}, "about_the_shells": "No symmetry was imposed on the runs. The approximate point group has those of the crystal's operations that keep the nearby atoms within 0.07 Å (0.2 Å in a flexible network, if its bonds match), and the main spins and their couplings within 15%, in HSE06 or on a mesh if one was run. Spins and tensors are averaged over it, since the supercell and its k-point often have less symmetry than the defect. Where they split like nuclei by more than that, the group found is too low. A shell is the nuclei of one element that lie about as far from the defect's middle and whose principal values match within about 5% of the largest, by symmetry or by chance. Its values are their mean, and its place, neighbours and axis are those of one of them. Only the defect's own atoms, those with the most spin and the most strongly coupled are given, and none that lies nearly as close to the defect's image in the next cell. The values are for one frozen structure, whose spin can be gathered on fewer atoms than ESR finds. A real centre that hops or tunnels between like distortions shows their average, and one on another of the host's sites may differ.", "approximate_point_group": "Cs", "shells": [{"nucleus": "⁵⁵Mn", "count": 1, "role": "the defect's own and the one with the most spin in HSE06", "place_Å": "0.00 0.00 0.00", "neighbours": "4 N at 1.74 to 1.78 Å", "spin_on_each_atom": {"HSE06": 2.029, "DD-PBE0": 2.018, "r²SCAN": 1.825, "PBEsol": 1.65}, "spin_in_its_sphere_in_HSE06": {"s": 0.012, "p": 0.008, "d": 1.987}, "isotropic_a_MHz": {"HSE06": -84.3, "DD-PBE0": -85.7, "r²SCAN": -65.6, "PBEsol": -84.4}, "core's_part_of_a_in_HSE06_MHz": -246, "axial_b_MHz": {"HSE06": -31.4, "DD-PBE0": -31.5, "r²SCAN": -28.4, "PBEsol": -31.4}, "principal_values_in_HSE06_MHz": [-147, -60.6, -45.3], "axis_of_b_in_HSE06": "-0.07 1.00 0.00", "quadrupole_coupling_eQVzz/h_MHz": {"HSE06": -26.0, "DD-PBE0": -25.9, "r²SCAN": -22.7, "PBEsol": -23.2}, "η_in_HSE06": 0.83}, {"nucleus": "²⁹Si", "count": 1, "place_Å": "1.20 -2.77 0.00", "from_the_nearest_atom_with_the_most_spin_Å": 3.02, "neighbours": "4 N at 1.72 to 1.78 Å", "spin_on_each_atom": {"HSE06": 0.006, "DD-PBE0": 0.006, "r²SCAN": 0.007, "PBEsol": 0.007}, "spin_in_its_sphere_in_HSE06": {"s": 0.002, "p": 0.004}, "isotropic_a_MHz": {"HSE06": -8.43, "DD-PBE0": -8.4, "r²SCAN": -9.06, "PBEsol": -8.73}, "axial_b_MHz": {"HSE06": -0.99, "DD-PBE0": -0.99, "r²SCAN": -1.03, "PBEsol": -1.01}, "principal_values_in_HSE06_MHz": [-10.4, -7.46, -7.4], "axis_of_b_in_HSE06": "-0.58 0.82 0.00"}, {"nucleus": "²⁹Si", "count": 2, "place_Å": "-0.04 0.02 2.95", "from_the_nearest_atom_with_the_most_spin_Å": 2.95, "neighbours": "4 N at 1.72 to 1.75 Å", "spin_on_each_atom": {"HSE06": 0.008, "DD-PBE0": 0.008, "r²SCAN": 0.009, "PBEsol": 0.01}, "spin_in_its_sphere_in_HSE06": {"s": 0.002, "p": 0.004, "d": 0.001}, "isotropic_a_MHz": {"HSE06": -7.65, "DD-PBE0": -7.63, "r²SCAN": -7.78, "PBEsol": -7.93}, "axial_b_MHz": {"HSE06": -1.07, "DD-PBE0": -1.08, "r²SCAN": -1.1, "PBEsol": -1.14}, "principal_values_in_HSE06_MHz": [-9.8, -6.65, -6.5], "axis_of_b_in_HSE06": "-0.27 -0.22 0.94"}, {"nucleus": "¹⁴N", "count": 1, "place_Å": "-0.24 -1.72 0.00", "from_the_nearest_atom_with_the_most_spin_Å": 1.74, "neighbours": "1 Mn at 1.74 Å and 2 Si at 1.78 Å", "spin_on_each_atom": {"HSE06": -0.123, "DD-PBE0": -0.12, "r²SCAN": -0.066, "PBEsol": -0.035}, "spin_in_its_sphere_in_HSE06": {"s": -0.007, "p": -0.099}, "isotropic_a_MHz": {"HSE06": -6.63, "DD-PBE0": -6.56, "r²SCAN": -4.69, "PBEsol": -3.19}, "core's_part_of_a_in_HSE06_MHz": 3.58, "axial_b_MHz": {"HSE06": 1.83, "DD-PBE0": 1.79, "r²SCAN": 1.18, "PBEsol": 0.87}, "principal_values_in_HSE06_MHz": [-9.55, -7.37, -2.97], "axis_of_b_in_HSE06": "0.97 -0.25 0.00", "quadrupole_coupling_eQVzz/h_MHz": {"HSE06": 1.05, "DD-PBE0": 1.05, "r²SCAN": 0.94, "PBEsol": 0.66}, "η_in_HSE06": 0.21}, {"nucleus": "¹⁴N", "count": 1, "place_Å": "-1.62 0.72 0.00", "from_the_nearest_atom_with_the_most_spin_Å": 1.77, "neighbours": "1 Mn at 1.77 Å and 2 Si at 1.77 Å", "spin_on_each_atom": {"HSE06": -0.004, "DD-PBE0": -0.002, "r²SCAN": 0.037, "PBEsol": 0.068}, "spin_in_its_sphere_in_HSE06": {"s": -0.004, "p": -0.016}, "isotropic_a_MHz": {"HSE06": -5.5, "DD-PBE0": -5.45, "r²SCAN": -2.28, "PBEsol": -2.83}, "core's_part_of_a_in_HSE06_MHz": 0.34, "axial_b_MHz": {"HSE06": -1.67, "DD-PBE0": -1.65, "r²SCAN": -1.32, "PBEsol": -1.32}, "principal_values_in_HSE06_MHz": [-8.83, -4.85, -2.82], "axis_of_b_in_HSE06": "0.98 -0.21 0.00", "quadrupole_coupling_eQVzz/h_MHz": {"HSE06": -1.57, "DD-PBE0": -1.57, "r²SCAN": -1.4, "PBEsol": -1.1}, "η_in_HSE06": 0.89}, {"nucleus": "²⁹Si", "count": 2, "place_Å": "2.22 1.58 -1.46", "from_the_nearest_atom_with_the_most_spin_Å": 3.09, "neighbours": "4 N at 1.72 to 1.76 Å", "spin_on_each_atom": {"HSE06": 0.007, "DD-PBE0": 0.007, "r²SCAN": 0.009, "PBEsol": 0.011}, "spin_in_its_sphere_in_HSE06": {"s": 0.002, "p": 0.003, "d": 0.002}, "isotropic_a_MHz": {"HSE06": -7.0, "DD-PBE0": -7.0, "r²SCAN": -7.93, "PBEsol": -8.98}, "axial_b_MHz": {"HSE06": -0.91, "DD-PBE0": -0.91, "r²SCAN": -0.96, "PBEsol": -1.02}, "principal_values_in_HSE06_MHz": [-8.82, -6.2, -6.0], "axis_of_b_in_HSE06": "0.83 0.48 -0.29"}, {"nucleus": "²⁹Si", "count": 2, "place_Å": "-2.46 1.19 1.49", "from_the_nearest_atom_with_the_most_spin_Å": 3.11, "neighbours": "4 N at 1.72 to 1.77 Å", "spin_on_each_atom": {"HSE06": 0.007, "DD-PBE0": 0.007, "r²SCAN": 0.008, "PBEsol": 0.009}, "spin_in_its_sphere_in_HSE06": {"s": 0.001, "p": 0.004, "d": 0.001}, "isotropic_a_MHz": {"HSE06": -6.19, "DD-PBE0": -6.16, "r²SCAN": -6.92, "PBEsol": -7.62}, "axial_b_MHz": {"HSE06": -1.0, "DD-PBE0": -1.01, "r²SCAN": -1.03, "PBEsol": -1.05}, "principal_values_in_HSE06_MHz": [-8.2, -5.23, -5.14], "axis_of_b_in_HSE06": "0.70 -0.38 -0.61"}, {"nucleus": "¹⁴N", "count": 2, "place_Å": "0.79 0.55 1.50", "from_the_nearest_atom_with_the_most_spin_Å": 1.78, "neighbours": "2 Si at 1.75 to 1.76 Å and 1 Mn at 1.78 Å", "spin_on_each_atom": {"HSE06": 0.025, "DD-PBE0": 0.026, "r²SCAN": 0.061, "PBEsol": 0.086}, "spin_in_its_sphere_in_HSE06": {"s": -0.002, "p": 0.003}, "isotropic_a_MHz": {"HSE06": -2.66, "DD-PBE0": -2.65, "r²SCAN": -0.05, "PBEsol": -1.3}, "core's_part_of_a_in_HSE06_MHz": -0.38, "axial_b_MHz": {"HSE06": 2.1, "DD-PBE0": 2.11, "r²SCAN": 2.06, "PBEsol": 2.02}, "principal_values_in_HSE06_MHz": [-6.83, -2.7, 1.53], "quadrupole_coupling_eQVzz/h_MHz": {"HSE06": -1.95, "DD-PBE0": -1.95, "r²SCAN": -1.78, "PBEsol": -1.53}, "η_in_HSE06": 0.69}], "agreement_between_methods": {"about": "Each is against HSE06. The overlap is 1 − Σ|s − s′|/Σ(|s| + |s′|) over all atoms, and is 1 where their spins are the same. The counts and the mean are over the shells above that have a principal value of 5 MHz or more in HSE06, and the mean is of the changes' sizes, in the principal value whose axis lies nearest to that of HSE06's largest. DD-PBE0 has nearly HSE06's share of exact exchange in this host, so their agreement is little test.", "DD-PBE0": {"overlap_of_the_atoms'_spins": 1.0, "shells_with_the_same_sign_of_a": "8 of 8", "same_strongest_shell": true, "mean_change_in_the_largest_principal_value_percent": 1}, "r²SCAN": {"overlap_of_the_atoms'_spins": 0.91, "shells_with_the_same_sign_of_a": "8 of 8", "same_strongest_shell": true, "mean_change_in_the_largest_principal_value_percent": 22}, "PBEsol": {"overlap_of_the_atoms'_spins": 0.83, "shells_with_the_same_sign_of_a": "8 of 8", "same_strongest_shell": true, "mean_change_in_the_largest_principal_value_percent": 22}}, "host_crystal": {"space_group": "P6_3/m", "primitive_cell_Å": ["0.0000 0.0000 -2.9061", "3.8027 -6.5865 0.0000", "-7.6055 0.0000 0.0000"], "supercell_matrix": [[0, 2, 1], [0, 1, -1], [-4, -1, 0]], "nearest_image_Å": 13.2}, "run_times": ["a rough start in PBEsol or PBEsol+U, an HSE06 relaxation, and the couplings in HSE06 and then in the three other methods, in VASP (168 atoms): 6,561 s on 16 vCPUs (Intel Xeon)."]}